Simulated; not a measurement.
{"formula": "Sr2SnS3F2", "space_group": "Pnma", "property": "relaxed structure and ground state", "method": {"name": "BEEF-vdW", "program": "VASP 6.6.1", "in_general": "The crystal is relaxed with density functional theory in VASP, a plane-wave PAW code, using BEEF-vdW, a nonlocal van der Waals functional that was trained on molecules, solids and surfaces, with spin. DFT starts from a learned potential's guess (PET-MAD or PET-OMat) where that lies near the starting structure, and from the starting structure too where the guess goes far. A few collinear magnetic orders are tried wherever a moment survives, and the relaxation keeps the starting symmetry unless such an order lowers it. All this is at 0 K, for perfectly ordered crystals, without zero-point energy, spin–orbit coupling or a Hubbard U. VASP gives the energies, forces and stresses, and our own optimiser moves the atoms and the cell, with the stress corrected for the finite cutoff."}, "structure": {"cell": {"a": 6.057, "b": 19.253, "c": 6.074}, "sites": [["Sr", "8d", 0.2471, 0.0738, -0.0019], ["Sn", "4c", 0.3422, 0.25, 0.5735], ["S", "4c", 0.249, 0.25, -0.0262], ["S", "8d", 0.2562, 0.6336, -0.0141], ["F", "8d", 0.001, 0.4999, 0.2521]], "relaxed_in": "BEEF-vdW", "starting_structure": "a measured one from the Crystallography Open Database", "before_relaxation": {"space_group": "Pnma", "cell": {"a": 5.936, "b": 18.842, "c": 5.949}, "sites": [["Sr", "8d", 0.247, 0.0736, 0.002], ["Sn", "4c", 0.335, 0.25, 0.553], ["S", "4c", 0.245, 0.25, 0.001], ["S", "8d", 0.246, 0.6338, 0.006], ["F", "8d", 0.027, 0.503, 0.232]]}}, "values": {"volume_Å3_per_atom": 22.13, "density_g_per_cm3": 4.02, "formation_energy_eV_per_atom": -2.284, "band_gap_eV": 2.13, "least_direct_gap_eV": 2.13, "magnetic_order": "none"}, "measured": ["Measured at an unlisted temperature: a = 5.936 Å, b = 18.842 Å and c = 5.949 Å (Inorganic Chemistry 45, 917, 2006; COD 4343867). The relaxed volume is 6.5% larger. In the measured cell, the relaxed fractional coordinates put every atom within 0.21 Å of its measured place."], "notes_on_the_results": {"notes": ["Relaxed Sr₂SnS₃F₂: space group Pnma, 32 atoms in the primitive cell, 22.13 Å³ per atom, 4.02 g/cm³", "Neighbours: Sr has 4 F (3 at 2.57 and 1 at 2.58 Å) and 5 S at 3.18 to 3.40 Å [1 more S at 3.99 Å]. Sn has 4 S (2 at 2.38, 1 at 2.48 and 1 at 2.50 Å) [SnS₄, with angles of 99, 103, 110 and 141°]. S1 has 2 Sn at 2.48 and 2.50 Å (96° apart) and 2 Sr at 3.40 Å. S2 has 1 Sn at 2.38 Å and 4 Sr at 3.18 to 3.32 Å. F has 4 Sr (3 at 2.57 and 1 at 2.58 Å). The shortest Sn–Sn distance is 3.71 Å.", "DFT ends in this structure both from the starting structure and from a learned potential's guess.", "Formation energy: −2.284 eV per atom, from fcc Sr (space group Fm-3m), grey Sn (space group Fd-3m), orthorhombic S₈ (space group Fddd) and F₂ molecules.", "Magnetism: no moments survive from a start with parallel spins.", "Band gap (BEEF-vdW): 2.13 eV, direct, at Γ."]}, "run_times": {"this_calculation": ["The learned potential PET-MAD, first guess at the structure, which DFT may not use (32 atoms): 13 s on 4 vCPUs (Intel Xeon).", "VASP, BEEF-vdW single point, 3 runs (32 atoms): from 3.1 min to 15 min (both of those: 9 k-points, spin-polarised, light settings) on 32 vCPUs (AMD EPYC), summing to 30 min.", "The learned potential PET-OMat, finite-difference Hessian to precondition DFT's relaxation, 2 runs (32 atoms): 10 to 12 s each on 4 vCPUs.", "VASP, BEEF-vdW relaxation, 2 runs (32 atoms, 9 k-points): 8.6 min (4 steps) and 21 min (10 steps) on 32 vCPUs (AMD EPYC).", "VASP, BEEF-vdW single point with band energies (32 atoms, 16 k-points, bands at 52 k-points): 33 min on 32 vCPUs (AMD EPYC).", "Together these used 49 vCPU-hours."]}}